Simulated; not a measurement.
{"formula": "Na2LuMoO4(PO4)", "space_group": "Ibca", "property": "effective masses", "method": {"name": "r²SCAN without spin–orbit coupling or phonons, as the bare bands' conductivity masses, averaged over each edge's carriers at 300 K", "program": "The DFT code and BoltzTraP2 26.3.1"}, "notes": ["A carrier's mass is the harmonic mean over directions.", "The distance to the next band is the least at one k-point, among the states within 0.1 eV of the edge.", "r²SCAN puts lutetium's filled 4f level too high, so it may form the valence top here or mix into it, where a real crystal's doesn't.", "Coordinates of k are in the reciprocal axes of the conventional cell.", "The remaining notes are on the crystal's structure and ground state.", "In a wide-gap oxide of Ti, V, Nb, Ta, Mo or W, the gap in r²SCAN is typically 0 to 15% below the measured edge of absorption, by our tests."], "caution": "Some of these results are doubtful; see the notes after them.", "structure": {"cell": {"a": 6.772, "b": 11.962, "c": 17.936}, "sites": [["Na", "16f", 0.0077, 0.0588, 0.1536], ["Lu", "8d", 0.25, 0.3207, 0], ["Mo", "8e", 0, 0.25, 0.3239], ["P", "8d", 0.25, 0.0676, 0], ["O", "16f", 0.0387, 0.1296, 0.7701], ["O", "16f", 0.0728, 0.1482, 0.0069], ["O", "16f", 0.214, 0.2278, 0.3802], ["O", "16f", 0.2402, 0.009, 0.5684]], "relaxed_in": "r²SCAN", "starting_structure": "a calculated one from the Materials Project"}, "values": {"electron_mass_mₑ": 4.5, "electron_masses_by_direction_mₑ": {"along a": 2.6, "along c": 4.0, "along b": 42}, "electron_density_of_states_mass_mₑ": 5.2, "effective_density_of_conduction_states_at_300_K_per_cm3": 3e+20, "conduction_bottom_at": "zone-boundary point k = (0, 0, 1)", "distance_to_the_next_conduction_band_eV": 0.0, "hole_mass_mₑ": 12, "hole_masses_by_direction_mₑ": {"along a": 5.7, "along b": 17, "along c": 48}, "hole_density_of_states_mass_mₑ": 13, "effective_density_of_valence_states_at_300_K_per_cm3": 1.2e+21, "valence_top_at": "zone-boundary point k = (0, 0, 1)", "distance_to_the_next_valence_band_eV": 0.0}, "ground_state": {"method": "r²SCAN", "program": "dft", "energy_above_hull_meV_per_atom": 19, "magnetic_order": "none"}, "notes_on_the_results": {"on_the_method": {"known_error": "We have no test on bands as narrow as its electrons' and holes', whose masses depend strongly on the functional, and whose real carriers often hop as small polarons."}}, "run_times": {"this_property": ["r²SCAN single point with band energies, 5 runs (52 atoms, 16 k-points): from 27 s (bands at 17 k-points) to 5.5 min (bands at 320 k-points) on 16 vCPUs (Intel Xeon), summing to 14 min.", "BoltzTraP2, band interpolation and Boltzmann transport (52 atoms, 27 bands, 224 irreducible k-points): 5 s on 4 vCPUs (AMD EPYC).", "Together these used 3.7 vCPU-hours."]}}